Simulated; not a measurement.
{"formula": "Hf5FeCo4", "space_group": "P4/mmm", "property": "Bader charges", "method": {"name": "r²SCAN, with Bader's analysis of the density", "program": "our DFT code", "known_error": "In our tests on over 100 crystals, our DFT code's and VASP's mean charges of an element differed by 0.01 e in the median, and by about 0.3 e at most, in perchlorates, where our DFT code's match a calculation with all the electrons."}, "notes": ["Sites are numbered by element in the order of the structure's list, and are given only where an element's atoms differ by 0.05 e or more.", "A Bader charge is not an oxidation state: in a salt it's usually smaller, and in an alloy it also counts how the atoms share the space.", "Our own script averages the atoms' charges, and gives any maximum of the density on a bond between two like atoms of a non-metal or metalloid to those atoms.", "Electrons between the atoms, as in an electride, count as an atom's unless the density has a maximum there.", "The values leave out spin–orbit coupling.", "The remaining notes are on the crystal's structure and ground state.", "r²SCAN puts the magnetic metals Cr, Fe and Co too low in energy beside many of their compounds, so one that has been made can seem unstable, most of all where that element is among its competing phases.", "r²SCAN can give a metal moments that are too large, or that the real one lacks, and can choose the wrong order."], "values": {"mean_charges_e": {"Hf": 1.36, "Fe": -1.34, "Co": -1.36}, "charges_of_unlike_sites_e": {"Hf1": 1.38, "Hf2": 1.38, "Hf3": 1.32}, "mean_basin_volumes_Å3": {"Hf": 14.1, "Fe": 17.4, "Co": 17.7}}, "structure": {"cell": {"a": 3.164, "c": 15.829}, "sites": [["Hf", "1a", 0, 0, 0], ["Hf", "2g", 0, 0, 0.2007], ["Hf", "2g", 0, 0, 0.402], ["Fe", "1d", 0.5, 0.5, 0.5], ["Co", "2h", 0.5, 0.5, 0.0997], ["Co", "2h", 0.5, 0.5, 0.2991]], "relaxed_in": "r²SCAN", "starting_structure": "a calculated one from the Alexandria database"}, "ground_state": {"method": "r²SCAN", "program": "our DFT code", "energy_above_hull_meV_per_atom": 11, "magnetic_order": "ferromagnetic"}, "run_times": {"this_property": ["Our DFT code, r²SCAN single point with Bader charges (10 atoms, 576 k-points, spin-polarised): 28 s on 16 vCPUs (AMD EPYC)."]}}